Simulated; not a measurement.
{"formula": "Gd2CCl", "space_group": "R-3m", "property": "orbital make-up of the electronic states", "method": {"name": "r²SCAN, with Löwdin's projections of the states", "program": "our DFT code", "known_error": "In our tests on 61 crystals, our DFT code and VASP agreed within 0.05 eV on a centre and 1 point on a share nine times in ten, but another choice of orbitals often changes a share by 10 to 60% of itself, and typically moves a centre by 0.1 eV, or by 0.3 for an early metal's d and 0.7 for a metal's p."}, "notes": ["Our DFT code projects the states on free atoms' orbitals, made orthogonal by Löwdin's method, and our own script averages over energy, so counts and shares are approximate.", "A shell's centre is the mean energy of the middle 80% of its filled states, over all its element's atoms, and its marks are the means around their 10% and 90% points. Its count includes its share of the bonds, so a formally empty shell has one too.", "r²SCAN puts Gd's filled 4f states about 3 eV too high, and its empty ones too low.", "Energies are from the Fermi level, and states are counted down to −12 eV, or −17 for Gd 5d, C 2p and Cl 3p. A shell may have gaps between its marks, so its centre is a mean and needn't be a level. Weight in a distant band can pull a mark far out, and the centre too.", "Densities of states are of both spins, and are converged to about 5%, except beside narrow peaks and in dips. Those at the Fermi level are averaged over about 0.1 eV, so beside a steep edge they take in its tail.", "The rest of the states lies in shells that aren't named, such as most elements' outer s, or in no orbital, as between the atoms. Most metals' empty p shells aren't projected on, so their neighbours' counts and shares take in part of that weight.", "The d shell of Gd is wide enough to take in part of the neighbours' states, so its weight in the filled states and at the Fermi level can be too high.", "These states are calculated without spin–orbit coupling, which would split Gd 4f.", "The remaining notes are on the crystal's structure and ground state.", "r²SCAN can choose the wrong magnetic order in a metal."], "caution": "The crystal's structure or ground state is in some doubt; see the notes after the results.", "values": {"filled_shells": {"Gd 5d": {"electrons_per_atom": 2.0, "centre_eV": -3.1, "lower_mark_eV": -8.9, "upper_mark_eV": -0.5}, "Gd 4f": {"electrons_per_atom": 7.0, "centre_eV": -5.4, "lower_mark_eV": -5.5, "upper_mark_eV": -5.3}, "C 2p": {"electrons_per_atom": 3.3, "centre_eV": -2.31, "lower_mark_eV": -3.2, "upper_mark_eV": -1.8}, "Cl 3p": {"electrons_per_atom": 5.4, "centre_eV": -7.17, "lower_mark_eV": -7.9, "upper_mark_eV": -6.3}}, "states_at_the_fermi_level_per_eV_per_atom": 0.24, "mean_states_per_eV_per_atom_in_ranges_from_the_fermi_level": {"−1.5 to 0 eV": 0.16, "−0.3 to 0 eV": 0.25, "0 to 0.3 eV": 0.28, "0 to 1.5 eV": 0.67}, "shares_at_the_fermi_level_percent": {"Gd 5d": 87, "Gd 4f": 4, "C 2p": 4, "Cl 3p": 2, "the rest": 4}, "states_at_the_fermi_level_per_eV_per_atom_of_its_element": {"Gd 5d": 0.42, "Gd 4f": 0.019, "C 2p": 0.035, "Cl 3p": 0.018}}, "structure": {"cell": {"a": 3.698, "c": 20.541}, "sites": [["Gd", "6c", 0, 0, 0.2705], ["C", "3a", 0, 0, 0], ["Cl", "3b", 0, 0, 0.5]], "relaxed_in": "r²SCAN", "starting_structure": "a calculated one from the Materials Project"}, "ground_state": {"method": "r²SCAN", "program": "our DFT code", "energy_above_hull_meV_per_atom": 0, "magnetic_order": "ferromagnetic", "kind_of_order_is_decided_in_this_method": false}, "notes_on_the_results": {"notes": ["Within 1.5 eV of the Fermi level the density of states, per eV and atom and averaged over about 0.1 eV, is highest (3.16) at the upper end of that range. Within 1.5 eV of the Fermi level it is lowest (0.047) at −1.45 eV.", "The remaining notes are on the crystal's structure and ground state.", "The magnetic order is undecided, since the lowest states are too close to rank with confidence."]}, "run_times": {"this_property": ["Our DFT code, r²SCAN single point with density of states (4 atoms, 11×11×11 k-mesh, 21×21×21 k-mesh for the density of states, spin-polarised): 47 s on 16 vCPUs (AMD EPYC)."]}}